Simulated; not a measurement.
{"formula": "CaPt2Cu3", "space_group": "P6/mmm", "property": "plasma frequency and Fermi velocity", "method": {"name": "r²SCAN", "program": "The DFT code and BoltzTraP2 26.3.1", "known_error": "In our tests on 28 metals, its plasma frequencies missed the measured ones by 13% in the median and were mostly too high, most of all in the magnets Fe and FeSn, at 1.7 and 2.6 times the measured."}, "notes": ["BoltzTraP2 interpolated the bands from 444 irreducible k-points. The sums over the Fermi surface are at 300 K, without spin–orbit coupling. The plasma frequency is Drude's, unscreened. All electrons are taken to have one mean free path λ, which isn't calculated. Correlations that make electrons heavier are left out."], "structure": {"cell": {"a": 5.143, "c": 4.202}, "sites": [["Ca", "1a", 0, 0, 0], ["Pt", "2c", "1/3", "2/3", 0], ["Cu", "3g", 0.5, 0, 0.5]], "relaxed_in": "r²SCAN", "starting_structure": "a calculated one from the Open Quantum Materials Database"}, "values": {"plasma_frequency_eV": 5.49, "rms_fermi_velocity_1e5_m_per_s": 7.35, "resistivity_times_mean_free_path_1e-16_ohm_m2": 12.5, "lowest_plasma_frequency_eV": 5.09, "highest_plasma_frequency_eV": 6.2, "resistivity_times_mean_free_path_along_best_axis_1e-16_ohm_m2": 10.3, "resistivity_times_mean_free_path_along_worst_axis_1e-16_ohm_m2": 14.0}, "ground_state": {"method": "r²SCAN", "program": "dft", "energy_above_hull_meV_per_atom": 75, "magnetic_order": "none"}, "notes_on_the_results": {"notes": ["The plasma frequency is 5.09 eV in the ab plane and 6.20 along c, with a root mean square of 5.49. On their own k-mesh, these sums have 0.34 states per eV and atom at the Fermi level.", "The resistivity times λ is 14.0 × 10⁻¹⁶ Ω m² in the ab plane and 10.3 along c, with a harmonic mean of 12.5."]}, "run_times": {"this_property": ["r²SCAN single point with band energies, 4 runs (6 atoms, 640 k-points): from 10 s (bands at 189 k-points) to 24 s (bands at 320 k-points) on 4 vCPUs (AMD EPYC), summing to 69 s.", "r²SCAN single point with band energies (6 atoms, 640 k-points, bands at 444 k-points): 8 s on 16 vCPUs (AMD EPYC).", "BoltzTraP2, band interpolation and Boltzmann transport, 3 runs (6 atoms, 5 bands): from 10 s (444 irreducible k-points) to 12 s (189 irreducible k-points) on 4 vCPUs (AMD EPYC), summing to 33 s.", "Together these used 8.9 vCPU-minutes."]}}